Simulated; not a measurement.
{"material": "amorphous Ta₇₄Hf₂₆ oxide", "family": "optical oxide films and glasses", "design": {"base": "Ta", "second": "Hf", "second_percent": 26, "third": null, "third_percent": 0, "fourth": null, "fourth_percent": 0}, "nominal_atomic_percent": {"Hf": 7.72, "O": 70.33, "Ta": 21.96}, "method": "One cell of this glass, which learned potentials quenched from the melt and DFT then relaxed. One cell's values scatter about the glass's. Springs kept the hot anions from pairing. So fast a quench leaves more disorder than a real glass has, and the composition may really crystallise or unmix. VASP then calculated the cells in r²SCAN+rVV10 at one k-point, without spin. A cell counts as relaxed if no force is over 0.15 eV/Å. A learned potential proposes how the ions follow a strain or a field, and directions in which it slides are pinned. That can leave one cell's modulus a fifth too high. The moduli are Voigt's averages, an upper bound. Neighbours are counted within 1.32 times the cation's usual distance to its three nearest anions, and their means are over the cations. The mean bond length averages each kind of bond's median. The formation energy is from the elements' crystals and molecules, whose runs had their own cutoff and k-meshes, with no correction. The electrons' responses are plain r²SCAN's. The spectrum is of independent electrons on a finer mesh, with the empty bands raised by HSE06's shift. Tauc's line is fitted where α is 30,000 to 200,000 per cm, and no gap is given where it ends well below the cells' lowest transitions. The index is at 633 nm, from ε∞ in a finite field, with that spectrum's dispersion.", "check_against_measurements": {"summary": "Against measurements on dense films and bulk glasses of oxides and oxynitrides, this method's mean error, and its root-mean-square error in a change, were: density 1% low and 5% (45 cases); Young's modulus 18% low and 21% (29 cases); index 1% high and 3% (34 cases); dielectric constant κ 3% low and 37% (76 cases); Tauc gap 13% low and 23% (31 cases, and 1 with no value). Over amorphous materials of all sorts, they were 1% high and 2% for 50 bond lengths, and 1% high and 13% for 53 coordination numbers. No formation energy or thermal conductivity was compared.", "properties": {"density": {"bar": "met", "least_change_taken_as_resolved": "12%"}, "Young's modulus": {"bar": "missed, with an error in a change of 21% (23% among films), against a bar of 11% and 64% for predicting no change", "least_change_taken_as_resolved": "26%"}, "refractive index": {"bar": "missed, with an error in a change of 4.1% among films, against a bar of 3.5% and 19% for predicting no change", "least_change_taken_as_resolved": "7%"}, "dielectric constant κ": {"bar": "missed, with an error in a change of 37% (45% among films), against a bar of 15% and 90% for predicting no change", "least_change_taken_as_resolved": "57%"}, "Tauc gap": {"bar": "missed, with an error in a change of 23%, against a bar of 9% and 39% for predicting no change", "least_change_taken_as_resolved": "26%"}, "mean bond length": {"bar": "missed, with an error in a change of 2.7% among films, against a bar of 2% and 22% for predicting no change", "least_change_taken_as_resolved": "4%"}, "mean coordination number": {"bar": "missed, with an error in a change of 13% (15% among films), against a bar of 10% and 69% for predicting no change", "least_change_taken_as_resolved": "17%"}}}, "atoms_in_the_cell": {"Hf": 7, "O": 69, "Ta": 22}, "density_g_per_cm3": 7.848, "youngs_modulus_gpa": 99.018, "mean_coordination": 5.655, "mean_bond_length_angstrom": 1.991, "formation_energy_ev_per_atom": -3.181, "static_dielectric_constant": 17.135, "refractive_index": 2.091, "tauc_gap_ev": 4.76, "bulk_modulus_gpa": 72.898, "shear_modulus_gpa": 38.873, "electronic_dielectric_constant": 4.207, "hse06_gap_between_levels_at_gamma_ev": 4.653, "failures": [], "structure_from_the_learned_potential": {"cubic_cell_side_angstrom": 11.056, "positions_angstrom": {"Hf": [[10.027, 10.641, 5.412], [9.374, 4.923, 4.492], [10.591, 5.602, 10.271], [0.71, 4.43, 2.038], [2.857, 9.794, 1.656], [0.304, 0.503, 8.729], [8.265, 3.714, 0.111]], "O": [[7.835, 5.68, 3.204], [7.445, 10.779, 2.719], [5.006, 3.907, 2.227], [1.157, 5.889, 0.488], [5.849, 4.719, 7.979], [2.912, 8.293, 5.567], [9.726, 4.209, 6.385], [0.545, 9.61, 9.584], [4.016, 1.108, 2.274], [3.494, 4.986, 9.245], [5.501, 4.192, 5.082], [6.025, 7.133, 9.467], [9.723, 1.431, 2.478], [10.362, 5.948, 2.808], [2.353, 8.053, 8.17], [0.567, 6.791, 4.922], [8.634, 5.821, 0.407], [4.319, 6.04, 0.295], [10.044, 7.471, 9.881], [5.218, 10.082, 4.913], [2.712, 1.159, 4.857], [1.654, 2.729, 1.443], [3.838, 3.158, 7.42], [2.727, 11.035, 10.999], [10.754, 10.284, 7.185], [10.321, 3.994, 0.631], [8.66, 9.142, 5.22], [9.377, 10.644, 9.129], [2.695, 8.417, 0.024], [8.409, 0.76, 5.063], [8.286, 2.119, 9.878], [6.4, 4.269, 10.695], [1.891, 2.528, 9.4], [0.024, 1.209, 4.936], [5.174, 1.53, 5.813], [2.876, 3.647, 4.426], [6.0, 1.676, 3.429], [4.941, 9.865, 1.402], [4.198, 2.481, 0.013], [6.404, 0.702, 0.288], [7.342, 2.707, 7.207], [0.682, 4.936, 8.849], [0.177, 9.47, 4.34], [1.297, 3.013, 6.748], [3.278, 10.004, 3.586], [8.387, 3.291, 4.119], [2.588, 5.339, 2.474], [8.215, 8.466, 7.861], [0.877, 10.53, 1.819], [1.497, 8.037, 2.237], [2.322, 5.567, 6.798], [7.131, 9.421, 10.392], [0.234, 3.784, 3.922], [5.877, 8.239, 6.949], [4.145, 6.416, 4.446], [10.982, 7.685, 7.307], [2.209, 11.048, 8.329], [10.214, 1.914, 7.9], [9.062, 4.509, 9.271], [8.393, 6.334, 5.643], [3.898, 7.855, 2.406], [4.476, 9.505, 9.15], [0.189, 1.169, 10.731], [6.722, 10.863, 8.397], [8.897, 10.609, 0.562], [6.242, 7.876, 4.37], [7.001, 7.993, 1.605], [9.577, 8.313, 2.429], [7.425, 2.652, 1.603]], "Ta": [[2.445, 1.86, 11.046], [4.17, 4.713, 3.754], [6.741, 9.873, 1.26], [10.459, 0.345, 1.166], [6.173, 8.911, 8.683], [2.883, 6.754, 1.117], [7.749, 0.277, 9.865], [2.255, 4.094, 8.131], [5.335, 5.402, 9.646], [5.45, 2.193, 1.5], [8.425, 6.841, 1.954], [7.454, 7.91, 5.811], [4.429, 0.607, 4.281], [5.532, 3.2, 6.65], [2.549, 9.488, 9.329], [10.004, 8.74, 8.521], [1.653, 7.248, 6.51], [0.111, 7.892, 3.412], [7.993, 1.566, 3.478], [9.02, 3.295, 7.791], [4.34, 8.392, 4.266], [1.34, 2.49, 5.01]]}}, "structure_relaxed_by_dft": {"cubic_cell_side_angstrom": 11.026, "positions_angstrom": {"Hf": [[9.996, 10.621, 5.408], [9.377, 4.942, 4.51], [10.557, 5.607, 10.248], [0.72, 4.444, 2.037], [2.88, 9.777, 1.654], [0.303, 0.513, 8.703], [8.259, 3.706, 0.124]], "O": [[7.829, 5.686, 3.235], [7.475, 10.746, 2.708], [5.011, 3.903, 2.219], [1.158, 5.892, 0.489], [5.856, 4.681, 7.971], [2.85, 8.264, 5.53], [9.698, 4.21, 6.391], [0.525, 9.582, 9.565], [3.976, 1.109, 2.239], [3.494, 4.974, 9.217], [5.528, 4.176, 5.073], [6.022, 7.105, 9.412], [9.715, 1.395, 2.469], [10.331, 5.963, 2.779], [2.319, 8.01, 8.154], [0.463, 6.755, 4.936], [8.607, 5.797, 0.411], [4.325, 6.03, 0.298], [9.972, 7.477, 9.896], [5.22, 10.052, 4.904], [2.679, 1.139, 4.829], [1.651, 2.733, 1.475], [3.826, 3.133, 7.411], [2.731, 10.994, 10.952], [10.725, 10.25, 7.175], [10.302, 3.999, 0.639], [8.707, 9.061, 5.149], [9.333, 10.63, 9.092], [2.689, 8.404, 0.03], [8.361, 0.751, 5.064], [8.248, 2.137, 9.822], [6.382, 4.229, 10.697], [1.87, 2.53, 9.398], [11.025, 1.221, 4.91], [5.149, 1.514, 5.786], [2.888, 3.628, 4.431], [5.981, 1.654, 3.396], [4.954, 9.848, 1.42], [4.18, 2.493, 11.019], [6.367, 0.729, 0.275], [7.326, 2.654, 7.179], [0.68, 4.949, 8.821], [0.228, 9.491, 4.345], [1.283, 2.966, 6.753], [3.273, 9.967, 3.586], [8.426, 3.29, 4.1], [2.597, 5.328, 2.485], [8.156, 8.47, 7.812], [0.885, 10.469, 1.808], [1.524, 8.002, 2.266], [2.308, 5.528, 6.754], [7.071, 9.413, 10.33], [0.244, 3.817, 3.925], [5.811, 8.193, 6.878], [4.161, 6.397, 4.465], [10.924, 7.656, 7.319], [2.2, 11.022, 8.302], [10.179, 1.903, 7.863], [9.043, 4.507, 9.265], [8.329, 6.29, 5.684], [3.915, 7.831, 2.407], [4.451, 9.452, 9.095], [0.184, 1.152, 10.721], [6.675, 10.839, 8.326], [8.809, 10.593, 0.529], [6.255, 7.862, 4.316], [7.011, 7.967, 1.587], [9.585, 8.34, 2.384], [7.427, 2.636, 1.613]], "Ta": [[2.429, 1.851, 0.018], [4.187, 4.698, 3.752], [6.763, 9.837, 1.253], [10.416, 0.289, 1.157], [6.155, 8.877, 8.607], [2.88, 6.739, 1.129], [7.695, 0.296, 9.801], [2.243, 4.074, 8.111], [5.33, 5.38, 9.638], [5.445, 2.184, 1.47], [8.442, 6.818, 1.962], [7.441, 7.893, 5.784], [4.408, 0.603, 4.261], [5.524, 3.178, 6.641], [2.538, 9.461, 9.308], [9.961, 8.733, 8.517], [1.623, 7.213, 6.496], [0.11, 7.91, 3.423], [7.98, 1.573, 3.468], [8.98, 3.283, 7.791], [4.339, 8.367, 4.27], [1.33, 2.492, 4.994]]}}, "run_times": ["melt and quench on the learned potential PET-MAD-S 1.6 (with VASP's single points, to correct its pressure), 6 runs (98 to 101 atoms): 5,950 to 6,920 s each on 4 vCPUs (AMD EPYC).", "r²SCAN+rVV10 relaxation in VASP, 6 runs (98 to 101 atoms): 544 to 2,208 s each on 16 vCPUs (AMD EPYC, Intel Xeon).", "r²SCAN response to a field in VASP, 4 runs (98 to 101 atoms): 1,351 to 2,554 s each on 16 vCPUs (AMD EPYC, Intel Xeon).", "r²SCAN+rVV10 force constants in VASP, 4 runs (98 to 101 atoms): 688 to 863 s each on 16 vCPUs (AMD EPYC).", "r²SCAN+rVV10 elastic constants in VASP, 6 runs (98 to 101 atoms): 892 to 2,229 s each on 16 vCPUs (AMD EPYC, Intel Xeon).", "HSE06 levels in VASP, 4 runs (98 to 101 atoms): 220 to 364 s each on 16 vCPUs (AMD EPYC, Intel Xeon).", "r²SCAN optical spectrum in VASP, 4 runs (98 to 101 atoms): 590 to 895 s each on 16 vCPUs (AMD EPYC)."]}